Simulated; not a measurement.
{"material": "hydrogenated amorphous silicon, with 10% H", "defect": "Al in place of Si", "method": "These results are calculated by density functional theory, in the hybrid HSE06 unless a key names another functional. The film is modelled by 6 periodic cells, with no surface, which were chosen from 20 for a low energy, a wide gap and few dangling bonds. First learned NEP potentials quenched them from the melt at about 20 K/ps and a chosen density, with springs against gas molecules, and the learned PET-MAD-S 1.6 annealed those. r²SCAN then aged each by keeping whichever of over 100 local disturbances lowered it, and r²SCAN+rVV10 relaxed it to zero stress. Plain r²SCAN then relaxed its atoms once more. Each site is a random Si atom of a cell. The film only relaxes about the defect, and isn't melted or annealed with it, so an impurity that was there during growth may be bonded otherwise. A plane-wave PAW code relaxed each charge at fixed volume and spin, first in r²SCAN (500 eV) from distorted starts and from the neighbouring charges' structures, and then in HSE06 (450 eV) from the best of those, at Γ. Spin–orbit coupling and zero-point motion are left out. Charged cells have Kumagai and Oba's correction, and vertical levels that of Gake et al., both in our own code, with the film's dielectric constants from perturbation theory in r²SCAN, at Γ in one to three of its cells.", "known_error": "The cell's size and the search weren't tested for this film. In oxides and nitrides each moved a site's level in HSE06 by about 0.2 eV. Three of its six cells have a three-fold Si of their own, and HSE06 gaps about 0.35 eV narrower. A state with no unpaired electron may hold its pair away from any added defect.", "check_against_measurements": "Only one quantity was checked in this film. In HSE06, the U of the dangling bond that an H vacancy leaves was 0.15 eV, with a standard deviation of 0.24 over four sites, against about 0.3 from spin resonance.", "definitions": "A level is the Fermi level at which two relaxed charges are equal in energy, whatever barrier lies between them. A vertical level keeps the atoms of its first charge, and has no attraction between electron and hole. Each method's edges are its own highest filled and lowest empty levels of the same cell with nothing added. They can be tail states, and they and the film's own traps can lie on the miscoordinated atoms that a fast quench leaves. U is the level at which a charge gains an electron less that at which it loses one. It is given only at sites where every carrier is on or beside the defect, and the spin on the Al changes in both steps with no bond between anions made or broken, so its mean needn't be the difference of the mean levels. A carrier counts as spread if under about half of it lies in a sphere of 15 atoms' volume. So small a cell can't hold a shallow, hydrogen-like state. A state with no unpaired electron is spin-restricted. Each method has its own state of each charge, which is the lowest that it found, except that one with a spread carrier has to be 0.7 eV lower to count, and one with a carrier trapped elsewhere 0.5 eV. Charges that weren't tried can be lower, as the film itself can trap further carriers. A bond is any contact within 0.45 Å of the covalent radii's sum that no third atom bridges at over 80°. Formation energies have the Fermi level at the method's own valence edge, and exchange atoms with fcc Al and Si. They leave out what the glass itself gained, where undoing the defect shows a gain.", "charges_tried": ["0", "−1"], "sites": 6, "levels": [{"charges": "0/−1", "above_valence_edge_in_hse06_ev": {"mean": 0.47, "standard_deviation": 0.15, "sites": 6}, "below_conduction_edge_in_hse06_ev": {"mean": 1.0, "standard_deviation": 0.22, "sites": 6}, "above_valence_edge_by_site_in_hse06_ev": [0.64, 0.64, 0.24, 0.45, 0.49, 0.39], "above_valence_edge_where_all_carriers_are_on_or_beside_the_defect_in_hse06_ev": {"mean": 0.64, "standard_deviation": 0.0, "sites": 2}, "above_valence_edge_in_r2scan_ev": {"mean": 0.32, "standard_deviation": 0.12, "sites": 6}, "notes_on_hse06": ["At 4 of the 6 sites a carrier lies mainly on the film's atoms beyond the defect's first neighbours at charge 0, in a trap that the film has anyway or that the defect made.", "At 2 of the 6 sites the spin changes on the atoms beside the Al, and hardly on the Al itself."]}], "vertical_levels": [{"from_charge": "0", "to_charge": "−1", "above_valence_edge_in_hse06_ev": {"mean": 0.83, "standard_deviation": 0.02, "sites": 2}, "below_conduction_edge_in_hse06_ev": {"mean": 0.82, "standard_deviation": 0.17, "sites": 2}, "above_valence_edge_by_site_in_hse06_ev": [0.85, 0.82, null, null, null, null], "notes_on_hse06": ["At 4 of the 6 sites there is no value, as a carrier lay away from the defect, the orbital nearest the gap wasn't the defect's, the changed state wasn't found on it, or a calculation failed. The mean leaves such sites out."]}, {"from_charge": "−1", "to_charge": "0", "above_valence_edge_in_hse06_ev": {"mean": 0.46, "sites": 1}, "below_conduction_edge_in_hse06_ev": {"mean": 1.09, "sites": 1}, "above_valence_edge_by_site_in_hse06_ev": [0.46, null, null, null, null, null], "notes_on_hse06": ["At 5 of the 6 sites there is no value, as a carrier lay away from the defect, the orbital nearest the gap wasn't the defect's, the changed state wasn't found on it, or a calculation failed. The mean leaves such sites out."]}], "states_in_hse06": [{"charge": "0", "sites_by_where_its_carriers_lie": {"some trapped elsewhere in the film": 4, "on or beside the defect": 2}, "sites_where_it_is_the_lowest_of_the_charges_tried_somewhere_in_the_gap": 6, "sites_by_unpaired_electrons": {"1": 6}, "sites_by_element_with_most_spin": {"Si": 6}, "the_guests_spin_and_bonds_are_of": "the 2 of these sites with no carrier elsewhere", "spin_on_the_added_Al_where_the_state_has_unpaired_electrons": {"mean": 0.12, "standard_deviation": 0.01, "sites": 2}, "bonds_of_the_added_Al": {"Si": {"mean_number": 3.5, "mean_length_angstrom": 2.43}}, "formation_energy_in_r2scan_ev": {"mean": 0.69, "standard_deviation": 0.25, "sites": 6}}, {"charge": "−1", "sites_where_it_is_the_lowest_of_the_charges_tried_somewhere_in_the_gap": 6, "sites_by_unpaired_electrons": {"0": 6}, "bonds_of_the_added_Al": {"Si": {"mean_number": 3.7, "mean_length_angstrom": 2.42}, "H": {"mean_number": 0.2, "mean_length_angstrom": 1.61}}, "formation_energy_in_r2scan_ev": {"mean": 1.0, "standard_deviation": 0.23, "sites": 6}}], "film": {"cells": 6, "atoms_in_a_cell": {"H": 12, "Si": 108}, "atoms_of_all_its_cells_by_number_of_bonds_in_r2scan": {"H": {"1": 71, "2": 1}, "Si": {"3": 3, "4": 643, "5": 2}}, "density_in_r2scan_rvv10_g_per_cm3": 2.16, "static_dielectric_constant_in_r2scan": 13.69, "electronic_dielectric_constant_in_r2scan": 13.16, "gap_in_hse06_ev": 1.47, "gap_in_r2scan_ev": 1.1, "cells_found_to_trap_one_hole_stably_with_nothing_added_in_hse06": "6 of 6", "level_of_that_hole_above_valence_edge_in_hse06_ev": {"mean": 0.19, "standard_deviation": 0.11, "sites": 6}, "cells_found_to_trap_one_electron_stably_with_nothing_added_in_hse06": "6 of 6", "level_of_that_electron_above_valence_edge_in_hse06_ev": {"mean": 1.24, "standard_deviation": 0.34, "sites": 6}}, "run_times": ["a batch of r²SCAN relaxations, 43 runs (120 atoms): 14 to 497 s each on 16 vCPUs (AMD EPYC).", "a batch of HSE06 relaxations, 25 runs (120 atoms): 39 to 620 s each on 16 vCPUs (AMD EPYC).", "a batch of HSE06 single points, 2 runs (120 atoms): 37 to 132 s each on 16 vCPUs (AMD EPYC)."]}